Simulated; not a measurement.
{"formula": "Ca12Al14O33", "space_group": "I-4", "property": "relaxed structure and ground state", "method": {"name": "vdW-DF2", "program": "VASP 6.6.1", "in_general": "The crystal is relaxed with density functional theory in VASP, a plane-wave PAW code, using vdW-DF2, a nonlocal van der Waals functional, with spin. DFT starts from a learned potential's guess (PET-MAD or PET-OMat) where that lies near the starting structure, and from the starting structure too where the guess goes far. A few collinear magnetic orders are tried wherever a moment survives, and the relaxation keeps the starting symmetry unless such an order lowers it. All this is at 0 K, for perfectly ordered crystals, without zero-point energy, spin–orbit coupling or a Hubbard U. VASP gives the energies, forces and stresses, and our own optimiser moves the atoms and the cell, with the stress corrected for the finite cutoff.", "caveats": ["The real crystal has an extra oxide ion in a sixth of its cages, at random. This is an ordered model of it."]}, "values": {"volume_Å3_per_atom": 15.28, "density_g_per_cm3": 2.55, "formation_energy_eV_per_atom": -3.456, "band_gap_eV": 1.45, "least_direct_gap_eV": 1.45, "magnetic_order": "none"}, "structure": {"cell": {"a": 12.206, "c": 12.101}, "sites": [["Ca", "4e", 0, 0, 0.3222], ["Ca", "4f", 0, 0.5, 0.5156], ["Ca", "8g", 0.1104, 0.2468, 0.1228], ["Ca", "8g", 0.1364, 0.7539, 0.6234], ["Al", "2a", 0, 0, 0], ["Al", "2c", 0, 0.5, 0.25], ["Al", "8g", 0.0165, 0.7695, 0.8564], ["Al", "8g", 0.0184, 0.7299, 0.3923], ["Al", "8g", 0.126, 0.2506, 0.6256], ["O", "2b", 0, 0, 0.5], ["O", "8g", 0.0354, 0.1918, 0.7229], ["O", "8g", 0.0374, 0.3081, 0.5249], ["O", "8g", 0.0583, 0.5968, 0.341], ["O", "8g", 0.0595, 0.8932, 0.9209], ["O", "8g", 0.0672, 0.3176, 0.9358], ["O", "8g", 0.0687, 0.1945, 0.307], ["O", "8g", 0.1472, 0.7112, 0.8158], ["O", "8g", 0.1536, 0.7796, 0.4274]], "relaxed_in": "vdW-DF2", "starting_structure": "a calculated one from the Alexandria database", "before_relaxation": {"space_group": "I-4", "cell": {"a": 12.117, "c": 12.015}, "sites": [["Ca", "4e", 0, 0, 0.3227], ["Ca", "4f", 0, 0.5, 0.5141], ["Ca", "8g", 0.1116, 0.2468, 0.1232], ["Ca", "8g", 0.1354, 0.7535, 0.6234], ["Al", "2a", 0, 0, 0], ["Al", "2c", 0, 0.5, 0.25], ["Al", "8g", 0.0167, 0.7694, 0.857], ["Al", "8g", 0.0179, 0.7304, 0.3927], ["Al", "8g", 0.1258, 0.2504, 0.6257], ["O", "2b", 0, 0, 0.5], ["O", "8g", 0.0352, 0.1921, 0.7234], ["O", "8g", 0.037, 0.3082, 0.5253], ["O", "8g", 0.0578, 0.5972, 0.3412], ["O", "8g", 0.0599, 0.8933, 0.9209], ["O", "8g", 0.0672, 0.3179, 0.9366], ["O", "8g", 0.0697, 0.1941, 0.3074], ["O", "8g", 0.1475, 0.7116, 0.8161], ["O", "8g", 0.1533, 0.7797, 0.4272]]}}, "notes_on_the_results": {"notes": ["Relaxed Ca₁₂Al₁₄O₃₃: space group I-4, 59 atoms in the primitive cell, 15.28 Å³ per atom, 2.55 g/cm³", "Neighbours: Ca1 has 5 O (1 at 2.15, 2 at 2.44 and 2 at 2.52 Å) [distorted CaO₅ square pyramid; 2 more O at 3.30 Å]. Ca2, Ca3 and Ca4 have 6 O at 2.35 to 2.60 Å [distorted CaO₆ trigonal prism]. Al1, Al2, Al3 and Al5 have 4 O at 1.76 to 1.81 Å [AlO₄ tetrahedron, angles 100 to 116°]. Al4 has 4 O (1 at 1.75, 1 at 1.80 and 2 at 1.81 Å) [AlO₄ tetrahedron, angles 98 to 121°]. O1 has 2 Ca at 2.15 Å (180° apart). O2, O3, O4, O8 and O9 have 2 Al at 1.77 to 1.81 Å (135 to 138° apart) and 2 Ca at 2.39 to 2.60 Å. O5 has 2 Al at 1.77 and 1.78 Å (138° apart) and 1 Ca at 2.35 Å. O6 and O7 have 1 Al at 1.75 to 1.76 Å and 3 Ca at 2.37 to 2.52 Å. The shortest Ca–Al distance is 3.16 Å, Al–Al 3.30 Å and Ca–Ca 3.50 Å.", "Formation energy: −3.456 eV per atom, from fcc Ca (space group Fm-3m), fcc Al (space group Fm-3m) and O₂ molecules.", "Magnetism: no moments survive from a start with parallel spins.", "Band gap (vdW-DF2): 1.45 eV, direct, at Γ."]}, "run_times": {"this_calculation": ["The learned potential PET-MAD, first guess at the structure, which DFT may not use (59 atoms): 22 s on 4 vCPUs (AMD EPYC).", "VASP, vdW-DF2 single point, 2 runs (59 atoms): 5.6 min (3×3×3 k-mesh) and 6.2 min (2×2×2 k-mesh, spin-polarised, light settings) on 32 vCPUs (AMD EPYC).", "The learned potential PET-OMat, finite-difference Hessian to precondition DFT's relaxation (59 atoms): 20 s on 4 vCPUs (AMD EPYC).", "VASP, vdW-DF2 relaxation (59 atoms, 2×2×2 k-mesh, 5 steps): 16 min on 32 vCPUs (AMD EPYC).", "VASP, vdW-DF2 single point with band energies (59 atoms, 16 k-points, bands at 17 k-points): 11 min on 32 vCPUs (AMD EPYC).", "Together these used 21 vCPU-hours."]}}